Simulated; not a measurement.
{"what": "The passage of one Zn atom through monolayer 1H-MoTe₂ with O in place of one Te of the upper face.", "series": ["Metals through monolayer 1H-MoTe₂ with O in place of one Te of the upper face (the metal changes)", "Zn through openings in monolayer 1H-MoTe₂ (the opening changes)", "Zn through sheets with O in place of one chalcogen of the upper face (the sheet changes)"], "method": "Plane-wave PAW DFT in our DFT code, with a smooth cutoff about 540 eV, Gaussian smearing of 0.01 eV, a dipole correction and a search for lower electronic states at each minimum and top. Structures, and every value that names no other method, are from r²SCAN+rVV10 on Γ alone, at its own lattice constant. The values of HSE06+rVV10, rev-vdW-DF2, RPBE are single points at those structures, and not their own minima or saddles. HSE06's rVV10 has our DFT code's own fitted damping. RPBE has no dispersion. Each value under energies includes the change that r²SCAN+rVV10 gave on a Γ-centred 3×3 k-mesh. The periodic cell is neutral, with one guest, and the sheet free-standing, with no substrate, metal film or field. Energies are static, with no zero-point or thermal terms, and with collinear spin and no spin–orbit coupling.", "search": "The learned potential PET-MAD-S 1.6 proposed the structures: it dropped the atom on up to ten spots of each face (or of one, where they're alike) and put it at 16 random places in the sheet, all within 2.6 Å of the defect's middle, and relaxed 14 ways through, of which 3 had their minima relaxed in DFT. The minima and tops given here were then relaxed in r²SCAN+rVV10, with every atom free and the cell fixed, the tops by a climbing elastic band. The atom was also dropped into the widest channel in r²SCAN+rVV10 itself. The path is the lowest over all those hops, which may be joined through copies by symmetry. Hops that looked far lower than the highest weren't climbed. No path was tried on which the atom stays behind in place of one of the sheet's, so a lower route may exist.", "lab_check": "The barriers are unchecked, as we found no measured one for a metal's passage through a known opening. Against related measurements, mostly on supported sheets or bulk crystals, r²SCAN+rVV10 missed two of our marks. Taking a top under the free atom's energy plus 0.3 eV as passable, it gave 4 of 5 reported outcomes (3 of them inferred with DFT's help), but not the only one that was blocked, Au at bilayer silica. For K on graphene it gave a binding 46% (0.46 eV) stronger, and a height just over 7% lower, than those on graphite, against marks of 25% and 7%. It met our marks on 6 bond lengths in graphene's holes (1.2% off on average; 4 are EXAFS fits of N-doped carbon powders) and on adatoms' sites and magnetism (5 of 6 right, but not Co's site).", "known_errors": "The search can miss a lower path or minimum. A second one, with other random starts and twice the effort, moved 5 of 58 random cases' barriers by over 0.1 eV: one down by 0.4 eV (53%), and four up by 8 to 14%. Another learned potential led DFT to a barrier over 0.1 eV lower in 2 of 27 (by 4 to 5%), and to such a deeper minimum in 1 of 28 (by 7% of its binding). Cells about twice as large moved 10 barriers by 0.05 eV on average (1.5% of their mean, but 45% of the smallest), and their binding energies by up to 7%, though the cases that depend most on the k-mesh weren't among them. In 4 cases VASP, on the same structures, differed by up to 0.02 eV in the barrier (at most 8%) and up to 0.13 eV in the binding energy (29% of that one).", "definitions": "A minimum counts if the guest has pulled none of the sheet's atoms from its place and lies within 3.4 Å of the defect's axis, or else only where no other was found. A landing is the lowest such one that an atom dropped from that side relaxed into, which can lie within the sheet, or at which the proposed paths stopped at over 2.3 Å from the middle on that side, if the way from there has the same top. A barrier is the path's top over that landing, so it leaves out the energy to get away again afterwards. The binding energy is the free atom's and the empty sheet's, less that of the deepest minimum that counts, which needn't lie on the path. A height is over the sheet's middle plane, as that lies about the atom. The solid metal is hcp Zn.", "empty_sheet": {"cell": "Mo21O1Te41", "unstrained_lattice_constant_A": 3.54, "faces_are_alike": false, "widest_straight_channel_radius_to_the_nuclei_A": 1.92, "cell_moment_muB": {"r²SCAN+rVV10": 0.0, "HSE06+rVV10": 0.0, "rev-vdW-DF2": 0.0, "RPBE": 0.0}, "highest_filled_and_lowest_empty_level_from_the_upper_vacuum_eV": {"r²SCAN+rVV10": [-5.13, -4.0], "HSE06+rVV10": [-5.37, -3.89]}, "about": "This is the lowest form that was found from starts near the plain cut. One whose atoms have hopped to other sites could be lower.", "largest_move_as_the_opening_relaxed_A": 0.35}, "free_atom_moment_muB": {"r²SCAN+rVV10": 0.0, "HSE06+rVV10": 0.0, "rev-vdW-DF2": 0.0, "RPBE": 0.0}, "outcome": "In r²SCAN+rVV10 the cell's moment is 0 μB at the upper landing and 2 at the top, so the barrier assumes that the spin changes freely on the way.", "energies": {"barrier_from_above_eV": {"r²SCAN+rVV10": 2.26, "HSE06+rVV10": 2.13, "rev-vdW-DF2": 2.74, "RPBE": 2.64}, "barrier_from_below_eV": {"r²SCAN+rVV10": 1.88, "HSE06+rVV10": 1.8, "rev-vdW-DF2": 2.5, "RPBE": 2.66}, "binding_energy_eV": {"r²SCAN+rVV10": 0.59, "HSE06+rVV10": 0.58, "rev-vdW-DF2": 0.38, "RPBE": -0.14}, "top_over_the_free_atom_eV": {"r²SCAN+rVV10": 1.67, "HSE06+rVV10": 1.55, "rev-vdW-DF2": 2.36, "RPBE": 2.78}, "deepest_minimum_over_the_solid_metal_eV": {"r²SCAN+rVV10": 1.1}, "top_over_the_solid_metal_eV": {"r²SCAN+rVV10": 3.36}, "deepest_minimum_over_an_adatom_on_the_perfect_sheet_eV": {"r²SCAN+rVV10": -0.38, "HSE06+rVV10": -0.33, "rev-vdW-DF2": -0.24, "RPBE": 0.01}, "top_over_an_adatom_on_the_perfect_sheet_eV": {"r²SCAN+rVV10": 1.88, "HSE06+rVV10": 1.8, "rev-vdW-DF2": 2.5, "RPBE": 2.65}}, "agreement": {"barrier_from_above": "The 4 functionals span 0.61 eV (27% of r²SCAN+rVV10's value), and agree on the sign.", "binding_energy": "The 4 functionals span 0.73 eV (124% of r²SCAN+rVV10's value), and differ in sign.", "top_over_the_free_atom": "The 4 functionals span 1.23 eV (74% of r²SCAN+rVV10's value), and agree on the sign."}, "rates": {"about": "log₁₀ of the passages a second of an atom at the upper landing, by Arrhenius's law with an assumed, and not calculated, attempt frequency of 10¹³ per second. It leaves out getting away on the far side, and the atom's leaving by easier ways.", "at_100_C": {"r²SCAN+rVV10": -17.5, "HSE06+rVV10": -15.8, "rev-vdW-DF2": -24.0, "RPBE": -22.7, "spread_in_decades": 8.2}, "at_400_C": {"r²SCAN+rVV10": -3.9, "HSE06+rVV10": -2.9, "rev-vdW-DF2": -7.5, "RPBE": -6.8, "spread_in_decades": 4.6}}, "landing_from_above": {"height_A": 3.32, "nearest_neighbours_A": {"O": [2.19]}, "guest_hirshfeld_moment_muB": 0.0, "guest_bader_charge_e": 0.21, "largest_move_of_a_sheet_atom_A": 0.04, "cell_moment_muB": {"r²SCAN+rVV10": 0.0, "HSE06+rVV10": 0.0, "rev-vdW-DF2": 0.0, "RPBE": 0.0}, "highest_filled_and_lowest_empty_level_from_the_upper_vacuum_eV": {"r²SCAN+rVV10": [-5.21, -4.08], "HSE06+rVV10": [-5.38, -3.95]}}, "landing_from_below": {"height_A": -4.58, "nearest_neighbours_A": {"Te": [3.43, 3.43, 3.46]}, "guest_hirshfeld_moment_muB": 0.0, "guest_bader_charge_e": 0.04, "largest_move_of_a_sheet_atom_A": 0.03, "cell_moment_muB": {"r²SCAN+rVV10": 0.0, "HSE06+rVV10": 0.0, "rev-vdW-DF2": 0.0, "RPBE": 0.0}, "highest_filled_and_lowest_empty_level_from_the_upper_vacuum_eV": {"r²SCAN+rVV10": [-5.12, -4.0], "HSE06+rVV10": [-5.37, -3.89]}}, "top_of_the_path": {"height_A": -2.16, "nearest_neighbours_A": {"Te": [2.41, 2.44, 2.45], "Mo": [2.82, 2.92]}, "guest_hirshfeld_moment_muB": 0.12, "guest_bader_charge_e": 0.32, "largest_move_of_a_sheet_atom_A": 0.59, "cell_moment_muB": {"r²SCAN+rVV10": 2.0, "HSE06+rVV10": 2.0, "rev-vdW-DF2": 2.0, "RPBE": 2.0}, "highest_filled_and_lowest_empty_level_from_the_upper_vacuum_eV": {"r²SCAN+rVV10": [-4.43, -4.05], "HSE06+rVV10": [-4.78, -3.97]}, "energy_of_bending_the_sheet_alone_eV": 1.67}, "path": {"about": "From above to below, in r²SCAN+rVV10, without the finer mesh. Energies count from the landing from above, and the images' include the smearing's entropy.", "steps": [{"minimum_eV": 0.0, "height_A": 3.32, "nearest_neighbours_A": {"O": [2.19]}}, {"hop": "climbed", "top_eV": 1.82, "images_height_A": [3.32, 3.2, 2.86, 2.53, 2.26, 1.88, 1.55, 1.45, 1.35, 1.05], "images_eV": [0.0, 0.04, 0.34, 1.03, 1.57, 1.74, 1.75, 1.82, 1.4, 1.2], "images_cell_moment_muB": [0.0, 0.0, 0.0, 0.0, 2.0, 2.0, 2.0, 2.0, 0.0, 0.0]}, {"minimum_eV": 1.2, "height_A": 1.05, "nearest_neighbours_A": {"O": [1.97], "Te": [2.5, 2.75], "Mo": [2.7, 2.78, 2.88]}}, {"hop": "climbed", "top_eV": 1.49, "images_height_A": [1.05, 0.64, 0.24, -0.11, -0.53], "images_eV": [1.2, 1.32, 1.49, 1.46, 1.39], "images_cell_moment_muB": [0.0, 0.0, 0.0, 0.0, 0.0]}, {"minimum_eV": 1.39, "height_A": -0.53, "nearest_neighbours_A": {"Te": [2.51, 2.56, 2.59], "Mo": [2.62, 2.63, 2.78]}}, {"hop": "climbed", "top_eV": 2.19, "images_height_A": [-0.53, -0.83, -1.33, -1.73, -2.16, -3.18, -3.97, -4.61, -4.48], "images_eV": [1.39, 1.62, 1.67, 2.12, 2.19, 1.22, 0.51, 0.39, 0.35], "images_cell_moment_muB": [0.0, 0.0, 2.0, 2.0, 2.0, 0.0, 0.0, 0.0, 0.0]}, {"minimum_eV": 0.35, "height_A": -4.48, "nearest_neighbours_A": {"Te": [3.4, 3.4, 3.42]}}, {"hop": "climbed", "top_eV": 0.42, "images_height_A": [-4.48, -4.66, -4.85, -4.92, -4.94, -4.81, -4.58], "images_eV": [0.35, 0.37, 0.4, 0.41, 0.42, 0.4, 0.37], "images_cell_moment_muB": [0, 0, 0, 0, 0, 0, 0]}, {"minimum_eV": 0.37, "height_A": -4.58, "nearest_neighbours_A": {"Te": [3.43, 3.43, 3.46]}}], "crosses_this_far_from_the_axis_A": 2.0, "higher_paths_tops_eV": [2.24]}, "structures": {"about": "Cartesian positions in Å, from r²SCAN+rVV10, of the guest and of 24 of the sheet's atoms about its way.", "cell": [[15.928, 3.065, 0.0], [-10.619, 12.261, 0.0], [0.0, 0.0, 18.0]], "empty": ["Mo -1.58 0.92 -0.10", "O 0.00 0.00 0.85", "Te 0.00 0.00 -2.14", "Te -1.72 2.95 1.76", "Te -1.78 3.04 -1.80", "Mo 3.52 -2.03 -0.02", "Mo 1.58 0.91 -0.10", "Te 3.41 0.01 1.76", "Te 3.52 0.02 -1.80", "Mo 0.00 4.06 -0.02", "Te 1.72 2.94 1.76", "Te 1.78 3.03 -1.80", "Te -5.27 -3.04 1.81", "Te -5.31 -3.06 -1.79", "Mo -1.74 -5.09 0.02", "Mo -3.52 -2.03 -0.02", "Te -1.69 -2.96 1.76", "Te -1.75 -3.06 -1.80", "Mo -5.28 1.04 0.02", "Te -3.40 0.02 1.76", "Te -3.52 0.02 -1.80", "Mo 0.00 -1.82 -0.10", "Te 1.69 -2.96 1.76", "Te 1.74 -3.06 -1.80"], "landing_from_above": ["Zn -0.01 -0.02 3.08", "Mo -1.59 0.92 -0.11", "O 0.00 0.00 0.89", "Te 0.00 0.00 -2.13", "Te -1.71 2.94 1.76", "Te -1.78 3.05 -1.80", "Mo 3.51 -2.03 -0.01", "Mo 1.59 0.92 -0.11", "Te 3.41 0.01 1.76", "Te 3.53 0.02 -1.80", "Mo 0.00 4.06 -0.01", "Te 1.72 2.93 1.76", "Te 1.78 3.04 -1.80", "Te -5.27 -3.04 1.81", "Te -5.31 -3.06 -1.78", "Mo -1.74 -5.09 0.01", "Mo -3.52 -2.03 -0.01", "Te -1.69 -2.96 1.76", "Te -1.75 -3.06 -1.81", "Mo -5.27 1.04 0.02", "Te -3.40 0.02 1.76", "Te -3.52 0.02 -1.80", "Mo 0.00 -1.84 -0.11", "Te 1.68 -2.95 1.76", "Te 1.74 -3.06 -1.80"], "landing_from_below": ["Zn -2.06 1.19 -4.67", "Mo -1.58 0.92 -0.12", "O -0.01 0.00 0.84", "Te 0.01 -0.01 -2.16", "Te -1.72 2.94 1.75", "Te -1.77 3.06 -1.80", "Mo 3.52 -2.03 -0.02", "Mo 1.58 0.91 -0.10", "Te 3.41 0.01 1.76", "Te 3.52 0.02 -1.80", "Mo 0.01 4.06 -0.01", "Te 1.72 2.94 1.76", "Te 1.78 3.04 -1.80", "Te -5.27 -3.04 1.82", "Te -5.31 -3.07 -1.78", "Mo -1.74 -5.09 0.02", "Mo -3.52 -2.04 -0.01", "Te -1.69 -2.96 1.76", "Te -1.75 -3.06 -1.80", "Mo -5.28 1.04 0.02", "Te -3.40 0.02 1.75", "Te -3.53 0.01 -1.80", "Mo -0.01 -1.82 -0.10", "Te 1.68 -2.95 1.76", "Te 1.74 -3.06 -1.80"], "top_of_the_path": ["Zn -1.70 -0.97 -2.40", "Mo -1.45 0.87 -0.28", "O 0.08 -0.07 0.70", "Te 0.39 0.22 -2.53", "Te -1.76 2.87 1.65", "Te -1.83 3.10 -1.81", "Mo 3.53 -2.04 -0.02", "Mo 1.67 0.91 -0.10", "Te 3.44 0.00 1.78", "Te 3.63 0.03 -1.77", "Mo -0.01 4.06 -0.02", "Te 1.69 2.90 1.78", "Te 1.82 3.08 -1.76", "Te -5.18 -3.00 1.75", "Te -5.34 -3.08 -1.84", "Mo -1.76 -5.19 0.05", "Mo -3.50 -2.04 -0.18", "Te -1.69 -2.96 1.64", "Te -1.72 -3.37 -1.93", "Mo -5.46 1.09 0.06", "Te -3.38 0.05 1.56", "Te -3.77 0.23 -1.90", "Mo 0.01 -1.88 -0.21", "Te 1.66 -2.93 1.73", "Te 1.79 -3.10 -1.83"]}, "run_times": ["relaxation with r²SCAN+rVV10 in our DFT code (3 atoms): 9 s on 8 vCPUs (AMD EPYC).", "starting structures, relaxed by the learned potential PET-MAD-S 1.6 (63 atoms): 37 s on 4 vCPUs (AMD EPYC).", "r²SCAN+rVV10 relaxations in our DFT code, with searches for lower electronic states, 16 runs (63 to 64 atoms): 151 to 3,283 s each on 16 vCPUs (AMD EPYC, AMD EPYC 9755, Intel Xeon, Intel Xeon 6975P-C).", "a search for resting places and paths, by the learned potential PET-MAD-S 1.6 (64 atoms): 776 s on 8 vCPUs (AMD EPYC).", "r²SCAN+rVV10 climbing elastic band in our DFT code, with a search for lower electronic states at its top, 10 runs (64 atoms): 675 to 21,245 s each on 16 vCPUs (AMD EPYC, Intel Xeon).", "single points in our DFT code, with searches for lower electronic states, by r²SCAN+rVV10, rev-vdW-DF2, RPBE, 5 runs (1 to 64 atoms): 28 to 2,049 s each on 16 vCPUs (AMD EPYC, AMD EPYC 9755).", "HSE06+rVV10 single point in our DFT code, started from r²SCAN+rVV10's, with searches for lower electronic states, 3 runs (64 atoms): 57 to 109 s each on one H100.", "single points in our DFT code, with searches for lower electronic states, by r²SCAN+rVV10 (63 atoms): 528 s on 16 vCPUs (AMD EPYC 9755).", "HSE06+rVV10 single point in our DFT code, started from r²SCAN+rVV10's, with searches for lower electronic states, 2 runs (1 to 63 atoms): 15 to 50 s each on one H200.", "r²SCAN+rVV10 relaxation of the solid metal in our DFT code (2 atoms): 17 s on 8 vCPUs (AMD EPYC)."]}